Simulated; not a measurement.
{"material": "amorphous H₅₀Si₃₂N₁₈ at 1.859 g/cm³", "nominal_atomic_percent": {"H": 50.0, "N": 18.0, "Si": 32.0}, "how_its_cells_were_made": "Learned potentials (NEPs) cooled 6 melts of about 155 atoms (starting temperature 2700 to 3400 K) at 6.1 to 30 K/ps, at the stated density. Of several coolings of each, the amorphous one of lowest energy was annealed by the learned potential PET-MAD. The amorphous ones were 6 from the NEP fitted to PBEsol. VASP, in r²SCAN+rVV10 without spin, then relaxed each glass's atoms at 0 K. Springs hindered gas molecules from forming while it was hot. The density is an input. So fast a quench leaves far more dangling bonds than a real film has, and the composition may really crystallise or unmix.", "remarks": ["Some of these results are doubtful; see the notes after them."], "cells": 4, "density": {"method": "It's an input.", "g_per_cm3": 1.86}, "pressure": {"method": "The static pressure at that density, in r²SCAN+rVV10 by our DFT code.", "known_error": "It was within 1.5 GPa of VASP's in 19 films. It depends on the quench, and isn't a prediction of a deposited film's stress.", "gpa": 3.1}, "thermal_conductivity": {"method": "Calculated by the harmonic theory of Allen and Feldman, in r²SCAN+rVV10 without spin, by our plane-wave PAW DFT code. That relaxed each cell's atoms again at its volume, to 0.003 eV/Å, and found its force constants by perturbation theory, at 500 eV and the k-point (¼, ¼, ¼). They were interpolated to 4×4×4 wavevectors, with the long-ranged forces of the Born charges. Those forces are left out in cell 2, where the filled and empty levels at that k-point, which may be a defect's, lie within 0.5 eV, and the levels there are smeared by 0.05 eV. A mode's diffusivity sums its couplings to the others by the heat flux, and we gave that sum's delta function a Gaussian's standard deviation of 1.5 to 1.6 meV, which is four spacings of the lower half of the modes. The modes have Bose–Einstein statistics, and the structure is frozen at every temperature. Anharmonicity, the long free paths of sound waves, any electrons' heat and a film's interfaces are left out.", "known_error": "It failed its check, and can read far too low. For 17 films of silicon nitride, silicon and carbon at room temperature, it gave a median 0.7 of the measured value, and 0.4 to 1.0 for eight in ten. It told them apart no better than one constant does. Hydrogenated silicon came out at a third of the measured value, and a bulk diamond-like carbon at under a tenth. Three carbon films read 0.8 to 1.5 at room temperature, and 0.4 to 0.9 at 100 K.", "numerical_tests": "In tests on ten networks' cells, more k-points moved the value at 300 K by 1% or less, and the Born charges' forces by up to 3%. Twice the atoms raised silicon's by 11%. VASP's force constants, with our own sum, agreed within about 1% in one cell.", "cautions": ["Some of these results are doubtful; see the notes after them."], "at_300_k_w_per_m_k": 0.503, "its_standard_error_over_the_cells": 0.01, "by_cell_at_300_k_w_per_m_k": {"1": 0.476, "2": 0.536, "3": 0.507, "4": 0.494}, "thermal_diffusivity_at_300_k_mm2_per_s": 0.281, "by_temperature_w_per_m_k": {"100 K": 0.269, "150 K": 0.353, "200 K": 0.415, "250 K": 0.463, "300 K": 0.503, "400 K": 0.562, "500 K": 0.601, "600 K": 0.626}, "notes_on_the_results": {"cautions": ["In cell 2, some interpolated modes away from Γ are imaginary, and are left out."]}}, "minimum_thermal_conductivity": {"method": "Cahill and Pohl's formula, for comparison, with the speeds of sound from Voigt's averages of VASP's r²SCAN+rVV10 elastic constants. For those a learned potential proposed how the ions follow a strain.", "known_error": "For 17 films, the value at 300 K was a median 0.75 of the measured one, and 0.55 to 1.5 for eight in ten. It told them apart no better than one constant does.", "longitudinal_and_transverse_speeds_km_per_s": [5.72, 3.05], "at_300_k_w_per_m_k": 1.2, "at_high_temperature_w_per_m_k": 1.4}, "thermodynamics": {"method": "Our harmonic sums over the same r²SCAN+rVV10 modes of our DFT code, at constant volume.", "known_error": "They weren't checked against measurements. They leave out anharmonicity, expansion, the glass transition and the configurational entropy.", "heat_capacity_j_per_g_k": {"100 K": 0.314, "150 K": 0.491, "200 K": 0.661, "250 K": 0.821, "300 K": 0.964, "400 K": 1.19, "500 K": 1.36, "600 K": 1.48}, "vibrational_entropy_at_300_k_j_per_k_and_mole_of_atoms": 10.4, "zero_point_energy_mev_per_atom": 160.0}, "vibrations": {"method": "Our sums over the same harmonic r²SCAN+rVV10 modes and Allen–Feldman diffusivities of our DFT code, with the cells pooled. A participation ratio is 1 where all atoms share a mode's energy equally.", "known_error": "They weren't checked against measurements. In four cells of various glasses, VASP's wavenumbers agreed within about 5 cm⁻¹ (root mean square). So small a cell describes the lowest band poorly, and overstates a localised mode's participation ratio.", "columns": ["per cent of the modes", "their mean diffusivity in mm²/s", "per cent of the conductivity at 300 K", "their mean participation ratio at Γ", "per cent of the infrared intensity at Γ, by the Born charges of cells 1, 3 and 4"], "by_wavenumber_per_cm": {"0 to 200": [13.3, 0.527, 52.1, 0.22, 0.3], "200 to 400": [15.3, 0.278, 27.9, 0.27, 1.4], "400 to 600": [12.7, 0.135, 8.4, 0.19, 4.4], "600 to 800": [14.6, 0.101, 4.8, 0.15, 20.4], "800 to 1000": [21.2, 0.141, 5.9, 0.21, 48.7], "1000 to 1200": [6.1, 0.108, 0.9, 0.13, 7.8], "1200 to 1400": [0.2, 0.001, 0.0, 0.01, 0.3], "1400 to 1600": [0.1, 0.014, 0.0, 0.01, 0.4], "1600 to 1800": [0.1, 0.019, 0.0, 0.01, 0.6], "1800 to 2000": [0.1, 0.001, 0.0, 0.01, 0.2], "2000 to 2200": [3.3, 0.007, 0.0, 0.01, 4.4], "2200 to 2400": [12.9, 0.01, 0.0, 0.02, 10.9], "2400 to 2600": [0.2, 0.0, 0.0, 0.01, 0.1], "3400 to 3600": [0.1, 0.0, 0.0, 0.01, 0.0]}}, "dielectric_response": {"method": "Perturbation theory in r²SCAN+rVV10 by our DFT code, on a shifted 2×2×2 mesh, with the ions' part from the harmonic modes at Γ. One soft mode can dominate that part in a cell, so these are medians over cells 1, 3 and 4.", "known_error": "These weren't checked against measurements, and defect levels in a quenched cell's gap can inflate them. In 16 cells the electronic constant was a median 7% above that of a method in VASP, and the static one 11%.", "electronic_dielectric_constant": 3.94, "static_dielectric_constant": 5.92, "mean_born_charges_e": {"H": -0.43, "N": -2.42, "Si": 2.03}}, "notes_on_the_results": {"remarks": ["At this density 2 of the 6 melts ended with a large hole, or with no network that runs through the cell in all three directions, and are left out.", "The cells together hold free molecules, which a real film might lose: 2 H4Si."]}, "run_times": ["r²SCAN+rVV10 relaxation, perturbation theory with a field and Allen–Feldman sums in our DFT code, 3 runs (152 to 156 atoms): 1,943 to 2,130 s each on 16 vCPUs (AMD EPYC).", "r²SCAN+rVV10 relaxation, perturbation theory and Allen–Feldman sums in our DFT code (156 atoms): 1,995 s on 16 vCPUs (AMD EPYC)."]}